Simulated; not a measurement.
{"formula": "ScRhIrGa", "space_group": "Pmmm", "property": "electric field gradients and quadrupole couplings", "method": {"name": "r²SCAN", "program": "dft", "known_error": "These runs use's own PAW data, which differ from the ground state's."}, "notes": ["The gradients are for atoms at rest. Vzz is the tensor's principal value of largest size. A coupling is the size of eQVzz/h, for the isotope's tabulated quadrupole moment Q (Stone, IAEA, INDC(NDS)-0833, 2021).", "Spin–orbit coupling is left out, which can move the gradients at and beside Ir. In our tests it moved some heavy elements' by next to nothing, and Bi's in Bi₂Se₃ by over half."], "caution": "Some of these results are doubtful; see the notes after them.", "structure": {"cell": {"a": 3.323, "b": 4.203, "c": 4.268}, "sites": [["Sc", "1a", 0, 0, 0], ["Rh", "1f", 0.5, 0.5, 0], ["Ir", "1d", 0.5, 0, 0.5], ["Ga", "1g", 0, 0.5, 0.5]], "relaxed_in": "r²SCAN", "starting_structure": "a calculated one from the Alexandria database"}, "values": {"sites": {"Sc": {"Vzz_1e21_V_per_m2": 1.44, "asymmetry": 0.05, "isotope": "45Sc", "quadrupole_coupling_size_MHz": 7.68, "highest_NQR_line_MHz": 1.65}, "Rh": {"Vzz_1e21_V_per_m2": -6.24, "asymmetry": 0.54}, "Ir": {"Vzz_1e21_V_per_m2": 16.2, "asymmetry": 0.79, "Vzz_axis": "along a", "isotope": "191Ir", "quadrupole_coupling_size_MHz": 319, "highest_NQR_line_MHz": 175}, "Ga": {"Vzz_1e21_V_per_m2": 2.53, "asymmetry": 0.72, "isotope": "69Ga", "quadrupole_coupling_size_MHz": 10.5, "highest_NQR_line_MHz": 5.67}}}, "ground_state": {"method": "r²SCAN", "program": "dft", "energy_above_hull_meV_per_atom": 19, "magnetic_order": "none"}, "notes_on_the_results": {"notes": ["By Löwdin's projections in the DFT code, Ir's d orbitals hold 8.14 electrons, and dxy + dx²−y² − (dxz + dyz)/2 − dz² is 0.00, with z along the axis of Vzz. These counts move charge from anions to cations, so they compare only between sites with like neighbours, and to about 0.03 electron. A positive imbalance makes Vzz more positive, but uneven p orbitals, which aren't counted, often outweigh it.", "The gradient at Ir is less sure than the known error says.", "At Sc, Rh and Ga, a coarser mesh of k-points may change the gradient by up to a quarter, or by 0.04 × 10²¹ V/m² where it is small.", "The remaining notes are on the crystal's structure and ground state.", "The crystal lies 19 meV per atom above another structure of this formula, one from Alexandria in space group F-43m."]}, "run_times": {"this_property": ["r²SCAN single point with electric field gradients (4 atoms, 16,416 k-points): 1.8 min on 4 vCPUs (Intel Xeon).", "r²SCAN single point with electric field gradients on a coarser k-mesh as a check (4 atoms, 6,552 k-points): 78 s on 4 vCPUs (Intel Xeon).", "r²SCAN single point (4 atoms, 3,388 k-points): 35 s on 4 vCPUs (AMD EPYC).", "Together these used 15 vCPU-minutes."]}}